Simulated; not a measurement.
{"material": "Co(0001) on TiO₂(001) (anatase structure)", "family": "metal films on oxides and halides", "design": {"metal": "Co(0001)", "substrate": "anatase(001)"}, "interface": "Co(0001) on TiO₂(001) (anatase structure)", "metal_structure": "hcp", "model": "A clean film on a clean face, at 0 K. It is strained to a common cell with at least six of its atoms to a layer, and never to a smaller one or a multiple of that, even where the two lattices match, so it usually meets the face at many different sites. The work of adhesion is the work to part them, or twice the metal's surface energy if that is less. The contact angle follows from it by the Young–Dupré equation.", "method": "r²SCAN+rVV10 with PAW at 450 eV, in the DFT code. The learned potential PET-MAD searched for the face's reconstruction and the film's placing, and DFT relaxed the lowest that it found, with the ceramic's lower half held and the film's outer layers rigid. There is no dipole correction. Each material's crystal and surface energy, and an insulator's band edges, were calculated once beforehand, and aren't among this design's timed runs.", "check_against_measurements": {"summary": "The work of adhesion was compared with published wetting, mostly read at second hand (Harding 1970, Ogino 1973, Li 1992, Gladkikh 2015, and others). Nearly all is of liquid drops, whose works were divided by 0.78, the median ratio of the liquids' measured tensions to the calculated surface energies. On 46 pairs, changes were 0.73 J/m² off, against 0.84 for predicting none, but changes of substrate alone were no better than predicting none, and Fe, Co and Ni on silica came out about 1 J/m² too low. So the least change is supported only for a change of metal. A single contact angle, fitted to all pairs, does better, at 0.60. Pairs that reacted in the laboratory were left out, though some are allowed here, such as Ti on MgO. The angle was not scored, and the height and the barrier are unchecked. Three pairs that were found later, on Y₂O₃ and BaTiO₃, were missed by 0.4 to 0.6 J/m², and leave those figures nearly as they are. Only 16 of the listed crystals were compared, so the rest are unchecked, as are films of Sb, Bi and compounds.", "properties": {"work of adhesion": {"bar": "missed, with an error in a change of 0.73 J/m² where at most 0.45 was allowed, and 73% of signs right where 80% were needed", "least_change_taken_as_resolved": "0.8 J/m²"}}, "failed": {"a work of adhesion's change between two substrates": "an error in a change of 0.68 J/m², against a bar of 0.45 and 0.60 for predicting no change"}}, "warnings": ["A barrier below about 1 eV may be no barrier at all, since r²SCAN's Fermi level stops near its own conduction edge, which lies up to 0.8 eV below HSE06's.", "The pair was screened for reactions by a potential with no spin, which can miss this metal's.", "There is no Hubbard U, and no spin unless the metal is a magnet, so electrons that pass to the oxide's cations are poorly described."], "work_of_adhesion_J_per_m2": 1.46, "work_to_part_J_per_m2": 1.46, "work_to_part_before_sides_relax_J_per_m2": 1.94, "work_to_part_by_PET_MAD_J_per_m2": 1.67, "given_back_as_sides_relax_J_per_m2": {"film": 0.27, "ceramic": 0.21}, "contact_angle_degrees": 115, "metal_surface_energy_J_per_m2": 2.55, "ceramic_surface_energy_mean_of_both_faces_J_per_m2": 1.35, "first_layer_above_highest_ceramic_atom_angstrom": 1.78, "first_layer_to_nearest_ceramic_atom": {"Co–O": {"least_angstrom": 1.97, "mean_angstrom": 2.43, "film_atoms": 17, "film_atoms_near_the_least": 10, "near_means_within_angstrom": 0.35}, "Co–Ti": {"least_angstrom": 2.6, "mean_angstrom": 2.88, "film_atoms": 17, "film_atoms_near_the_least": 11, "near_means_within_angstrom": 0.35}}, "in_the_top_angstrom_of_a_cell_of_the_bare_face": "2 O and 1 Ti", "area_angstrom2": 85.5, "film_principal_strains": [0.0084, -0.0515], "angle_as_laid_between_film_shortest_in_plane_bond_and_face_shortest_repeat_degrees": 10.3, "k_mesh": [3, 3, 1], "electron_barrier_with_HSE06_edges_eV": 0.33, "ceramic_HSE06_gap_on_its_mesh_eV": 3.67, "barrier_range_over_the_middle_atoms_eV": 0.3, "barrier_definition": "The bulk's HSE06 conduction edge, lined up on the electrostatic potential at the slab's middle atoms, less the slab's r²SCAN+rVV10 Fermi level. The range is the span of those atoms' line-ups. That span is between single sites of a thin, relaxed slab, and isn't the mean's error. In 173 test designs the innermost atoms alone moved the mean by at most about 0.25 eV.", "bulk_HSE06_and_r2SCAN_edges_seconds_on_16_CPUs": 140, "structure_relaxed_by_PET_MAD": {"cell_angstrom": [[3.776, 7.551, 0.0], [-7.551, 7.551, 0.0], [0.0, 0.0, 26.93]], "elements": ["O", "O", "O", "O", "O", "O", "Ti", "Ti", "Ti", "Ti", "Ti", "Ti", "O", "O", "O", "O", "O", "O", "O", "O", "O", "O", "O", "O", "Ti", "Ti", "Ti", "Ti", "Ti", "Ti", "O", "O", "O", "O", "O", "O", "O", "O", "O", "O", "O", "O", "Ti", "Ti", "Ti", "Ti", "Ti", "Ti", "O", "O", "O", "O", "O", "O", "O", "O", "O", "O", "O", "O", "Ti", "Ti", "Ti", "Ti", "Ti", "Ti", "O", "O", "O", "O", "O", "O", "Co", "Co", "Co", "Co", "Co", "Co", "Co", "Co", "Co", "Co", "Co", "Co", "Co", "Co", "Co", "Co", "Co", "Co", "Co", "Co", "Co", "Co", "Co", "Co", "Co", "Co", "Co", "Co", "Co", "Co", "Co", "Co", "Co", "Co", "Co", "Co", "Co", "Co", "Co", "Co", "Co", "Co", "Co", "Co", "Co", "Co", "Co", "Co", "Co", "Co", "Co", "Co", "Co", "Co", "Co", "Co", "Co", "Co", "Co", "Co", "Co", "Co", "Co", "Co", "Co", "Co", "Co", "Co"], "positions_angstrom": [[-3.775, 5.462, 5.5], [-3.775, 9.238, 5.5], [-3.775, 13.013, 5.5], [0.001, 1.686, 5.5], [0.001, 5.462, 5.5], [0.001, 9.238, 5.5], [-3.775, 3.813, 6.056], [-3.775, 7.588, 6.056], [-3.775, 11.364, 6.056], [0.001, 0.037, 6.056], [0.001, 3.813, 6.056], [0.001, 7.588, 6.056], [-1.887, 3.582, 6.418], [-1.887, 7.357, 6.418], [-1.887, 11.133, 6.418], [-5.663, 7.357, 6.418], [-5.663, 11.133, 6.418], [1.888, 7.357, 6.418], [-3.775, 3.867, 7.98], [-3.775, 7.643, 7.98], [-3.775, 11.419, 7.98], [0.0, 0.092, 7.98], [0.0, 3.867, 7.98], [0.0, 7.643, 7.98], [-1.887, 3.743, 8.373], [-1.887, 7.518, 8.373], [-1.887, 11.294, 8.373], [-5.662, 7.518, 8.373], [-5.662, 11.294, 8.373], [1.889, 7.518, 8.373], [-1.888, 5.664, 8.784], [-1.888, 9.439, 8.784], [-5.664, 5.664, 8.784], [-5.664, 9.439, 8.784], [1.888, 5.664, 8.784], [-1.888, 1.888, 8.784], [-1.871, 3.774, 10.38], [-1.892, 7.549, 10.361], [-1.91, 11.314, 10.375], [-5.666, 7.55, 10.376], [1.849, 3.763, 10.362], [1.853, 7.54, 10.38], [-1.874, 5.659, 10.753], [-1.902, 9.423, 10.76], [-1.899, 13.203, 10.741], [-5.678, 9.433, 10.763], [1.847, 5.645, 10.752], [1.88, 9.428, 10.767], [-3.761, 5.654, 11.163], [-3.788, 9.441, 11.225], [-3.813, 13.203, 11.155], [-0.004, 1.854, 11.202], [-0.013, 5.674, 11.223], [-0.019, 9.465, 11.196], [-1.886, 5.798, 12.772], [-1.899, 9.297, 12.758], [-1.9, 13.206, 12.663], [-5.675, 9.54, 12.762], [1.862, 5.488, 12.766], [1.876, 9.436, 12.718], [-3.794, 5.65, 13.134], [-3.786, 9.422, 13.223], [-3.786, 13.194, 13.121], [-0.011, 1.831, 13.2], [-0.014, 5.656, 13.267], [-0.018, 9.473, 13.186], [-0.072, 11.364, 13.545], [-3.972, 7.522, 13.878], [-3.577, 11.319, 13.873], [-3.753, 15.042, 13.502], [-0.214, 3.766, 13.853], [0.181, 7.573, 13.852], [-7.751, 19.377, 15.366], [-8.695, 21.686, 15.398], [-9.604, 23.88, 15.59], [-3.631, 14.576, 15.32], [-4.476, 16.715, 15.684], [-5.269, 18.942, 15.386], [-6.179, 21.157, 15.586], [-7.1, 23.383, 15.49], [-8.073, 25.662, 15.459], [-2.941, 18.533, 15.421], [-3.784, 20.738, 15.734], [-4.646, 22.958, 15.429], [-5.543, 25.156, 15.584], [-10.269, 19.837, 15.428], [-1.381, 20.316, 15.583], [-2.325, 22.547, 15.382], [-6.88, 17.203, 15.667], [-6.678, 18.63, 17.437], [-7.606, 20.821, 17.406], [-8.464, 23.029, 17.493], [-10.008, 21.25, 17.306], [-3.321, 15.913, 17.503], [-4.246, 18.172, 17.477], [-5.169, 20.369, 17.52], [-6.014, 22.598, 17.448], [-6.929, 24.814, 17.435], [-1.795, 17.716, 17.412], [-2.65, 19.91, 17.535], [-3.568, 22.169, 17.503], [-4.489, 24.375, 17.484], [-9.124, 19.045, 17.432], [-7.784, 27.057, 17.484], [-1.131, 21.733, 17.382], [-5.804, 16.363, 17.537], [-7.796, 19.456, 19.427], [-8.684, 21.676, 19.427], [-9.572, 23.897, 19.427], [-3.576, 14.569, 19.427], [-4.464, 16.79, 19.427], [-5.353, 19.011, 19.427], [-6.241, 21.232, 19.427], [-7.129, 23.453, 19.427], [-8.018, 25.674, 19.427], [-2.91, 18.567, 19.427], [-3.798, 20.788, 19.427], [-4.686, 23.009, 19.427], [-5.575, 25.23, 19.427], [-10.239, 19.9, 19.427], [-1.355, 20.344, 19.427], [-2.243, 22.565, 19.427], [-6.907, 17.234, 19.427], [-6.685, 18.567, 21.43], [-7.574, 20.788, 21.43], [-8.462, 23.009, 21.43], [-10.017, 21.232, 21.43], [-3.354, 15.902, 21.43], [-4.242, 18.123, 21.43], [-5.13, 20.344, 21.43], [-6.019, 22.565, 21.43], [-6.907, 24.786, 21.43], [-1.799, 17.679, 21.43], [-2.688, 19.9, 21.43], [-3.576, 22.121, 21.43], [-4.464, 24.342, 21.43], [-9.128, 19.011, 21.43], [-7.796, 27.007, 21.43], [-1.133, 21.676, 21.43], [-5.797, 16.346, 21.43]]}, "structure_relaxed_by_DFT": {"cell_angstrom": [[3.776, 7.551, 0.0], [-7.551, 7.551, 0.0], [0.0, 0.0, 26.93]], "elements": ["O", "O", "O", "O", "O", "O", "Ti", "Ti", "Ti", "Ti", "Ti", "Ti", "O", "O", "O", "O", "O", "O", "O", "O", "O", "O", "O", "O", "Ti", "Ti", "Ti", "Ti", "Ti", "Ti", "O", "O", "O", "O", "O", "O", "O", "O", "O", "O", "O", "O", "Ti", "Ti", "Ti", "Ti", "Ti", "Ti", "O", "O", "O", "O", "O", "O", "O", "O", "O", "O", "O", "O", "Ti", "Ti", "Ti", "Ti", "Ti", "Ti", "O", "O", "O", "O", "O", "O", "Co", "Co", "Co", "Co", "Co", "Co", "Co", "Co", "Co", "Co", "Co", "Co", "Co", "Co", "Co", "Co", "Co", "Co", "Co", "Co", "Co", "Co", "Co", "Co", "Co", "Co", "Co", "Co", "Co", "Co", "Co", "Co", "Co", "Co", "Co", "Co", "Co", "Co", "Co", "Co", "Co", "Co", "Co", "Co", "Co", "Co", "Co", "Co", "Co", "Co", "Co", "Co", "Co", "Co", "Co", "Co", "Co", "Co", "Co", "Co", "Co", "Co", "Co", "Co", "Co", "Co", "Co", "Co"], "positions_angstrom": [[-3.775, 5.462, 5.5], [-3.775, 9.238, 5.5], [-3.775, 13.013, 5.5], [0.001, 1.686, 5.5], [0.001, 5.462, 5.5], [0.001, 9.238, 5.5], [-3.775, 3.813, 6.056], [-3.775, 7.588, 6.056], [-3.775, 11.364, 6.056], [0.001, 0.037, 6.056], [0.001, 3.813, 6.056], [0.001, 7.588, 6.056], [-1.887, 3.582, 6.418], [-1.887, 7.357, 6.418], [-1.887, 11.133, 6.418], [-5.663, 7.357, 6.418], [-5.663, 11.133, 6.418], [1.888, 7.357, 6.418], [-3.775, 3.867, 7.98], [-3.775, 7.643, 7.98], [-3.775, 11.419, 7.98], [0.0, 0.092, 7.98], [0.0, 3.867, 7.98], [0.0, 7.643, 7.98], [-1.887, 3.743, 8.373], [-1.887, 7.518, 8.373], [-1.887, 11.294, 8.373], [-5.662, 7.518, 8.373], [-5.662, 11.294, 8.373], [1.889, 7.518, 8.373], [-1.888, 5.664, 8.784], [-1.888, 9.439, 8.784], [-5.664, 5.664, 8.784], [-5.664, 9.439, 8.784], [1.888, 5.664, 8.784], [-1.888, 1.888, 8.784], [-1.879, 3.773, 10.371], [-1.869, 7.552, 10.36], [-1.89, 11.317, 10.365], [-5.661, 7.548, 10.366], [1.885, 3.761, 10.36], [1.871, 7.538, 10.37], [-1.856, 5.664, 10.762], [-1.877, 9.432, 10.777], [-1.888, 13.208, 10.75], [-5.66, 9.435, 10.771], [1.858, 5.652, 10.765], [1.873, 9.433, 10.764], [-3.761, 5.68, 11.155], [-3.769, 9.427, 11.222], [-3.789, 13.196, 11.16], [0.008, 1.866, 11.187], [0.002, 5.646, 11.206], [-0.009, 9.453, 11.193], [-1.88, 5.794, 12.747], [-1.877, 9.437, 12.788], [-1.884, 13.199, 12.693], [-5.669, 9.463, 12.765], [1.879, 5.538, 12.759], [1.886, 9.425, 12.701], [-3.77, 5.712, 13.1], [-3.775, 9.44, 13.195], [-3.77, 13.17, 13.107], [-0.008, 1.812, 13.148], [-0.002, 5.653, 13.243], [0.015, 9.517, 13.199], [0.068, 11.411, 13.544], [-3.873, 7.558, 13.791], [-3.695, 11.325, 13.8], [-3.813, 15.03, 13.522], [-0.128, 3.723, 13.68], [0.085, 7.576, 13.68], [-7.743, 19.359, 15.462], [-8.652, 21.618, 15.584], [-9.588, 23.913, 15.746], [-3.607, 14.591, 15.429], [-4.543, 16.697, 15.826], [-5.286, 18.919, 15.15], [-6.155, 21.12, 15.784], [-7.114, 23.368, 15.597], [-8.021, 25.678, 15.588], [-2.94, 18.527, 15.44], [-3.787, 20.703, 15.846], [-4.66, 22.946, 15.453], [-5.556, 25.156, 15.734], [-10.234, 19.865, 15.585], [-1.414, 20.355, 15.749], [-2.331, 22.533, 15.131], [-6.857, 17.162, 15.817], [-6.658, 18.705, 17.568], [-7.592, 20.895, 17.616], [-8.424, 23.11, 17.626], [-10.034, 21.364, 17.544], [-3.318, 16.01, 17.689], [-4.218, 18.269, 17.539], [-5.121, 20.44, 17.722], [-5.983, 22.677, 17.624], [-6.922, 24.884, 17.616], [-1.785, 17.811, 17.614], [-2.636, 19.998, 17.71], [-3.547, 22.264, 17.561], [-4.473, 24.452, 17.678], [-9.097, 19.133, 17.582], [-7.752, 27.121, 17.617], [-1.12, 21.833, 17.532], [-5.782, 16.456, 17.74], [-7.786, 19.417, 19.702], [-8.675, 21.638, 19.702], [-9.563, 23.859, 19.702], [-3.566, 14.531, 19.702], [-4.455, 16.752, 19.702], [-5.343, 18.973, 19.702], [-6.232, 21.194, 19.702], [-7.12, 23.415, 19.702], [-8.008, 25.636, 19.702], [-2.9, 18.528, 19.702], [-3.788, 20.75, 19.702], [-4.677, 22.97, 19.702], [-5.565, 25.191, 19.702], [-10.229, 19.861, 19.702], [-1.345, 20.305, 19.702], [-2.234, 22.526, 19.702], [-6.898, 17.196, 19.702], [-6.676, 18.528, 21.705], [-7.564, 20.749, 21.705], [-8.452, 22.97, 21.705], [-10.007, 21.194, 21.705], [-3.344, 15.863, 21.705], [-4.233, 18.084, 21.705], [-5.121, 20.305, 21.705], [-6.009, 22.526, 21.705], [-6.898, 24.747, 21.705], [-1.79, 17.64, 21.705], [-2.678, 19.861, 21.705], [-3.566, 22.082, 21.705], [-4.455, 24.303, 21.705], [-9.119, 18.973, 21.705], [-7.786, 26.968, 21.705], [-1.123, 21.638, 21.705], [-5.787, 16.308, 21.705]]}, "run_times": ["search of a film's placings with PET-MAD (140 atoms): 114 s on 16 vCPUs (AMD EPYC).", "r²SCAN+rVV10 relaxation of a slab (140 atoms): 1,239 s on 60 vCPUs (AMD EPYC).", "r²SCAN+rVV10 relaxation of a slab, 4 runs (68 to 72 atoms): 76 to 3,262 s each on 16 vCPUs (AMD EPYC, Intel Xeon).", "r²SCAN+rVV10 levels of a slab (140 atoms): 351 s on 60 vCPUs (Intel Xeon)."]}